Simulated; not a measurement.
{"formula": "Mg2ZrCo9", "space_group": "R-3m", "property": "plasma frequency and Fermi velocity", "method": {"name": "r²SCAN", "program": "The DFT code and BoltzTraP2 26.3.1", "known_error": "In our tests on 28 metals, its plasma frequencies missed the measured ones by 13% in the median and were mostly too high, most of all in the magnets Fe and FeSn, at 1.7 and 2.6 times the measured."}, "notes": ["BoltzTraP2 interpolated the bands from 2480 irreducible k-points. The sums over the Fermi surface are at 300 K, without spin–orbit coupling. The plasma frequency is Drude's, unscreened. All electrons are taken to have one mean free path λ, which isn't calculated. Correlations that make electrons heavier are left out.", "These are the figures of the magnetic order that is given, and can change much with that order.", "The remaining notes are on the crystal's structure and ground state.", "r²SCAN puts the magnetic metals Cr, Fe and Co too low in energy beside many of their compounds, so one that has been made can seem unstable, most of all where that element is among its competing phases.", "r²SCAN can give a metal moments that are too large, or that the real one lacks, and can choose the wrong order."], "structure": {"cell": {"a": 4.807, "c": 23.432}, "sites": [["Mg", "6c", 0, 0, 0.1443], ["Zr", "3a", 0, 0, 0], ["Co", "3b", 0, 0, 0.5], ["Co", "6c", 0, 0, 0.3339], ["Co", "18h", 0.1651, 0.8349, 0.2497]], "relaxed_in": "r²SCAN", "starting_structure": "a calculated one from the Alexandria database"}, "values": {"plasma_frequency_eV": 3.84, "rms_fermi_velocity_1e5_m_per_s": 2.8, "resistivity_times_mean_free_path_1e-16_ohm_m2": 11.9, "lowest_plasma_frequency_eV": 3.72, "highest_plasma_frequency_eV": 3.91, "resistivity_times_mean_free_path_along_best_axis_1e-16_ohm_m2": 11.3, "resistivity_times_mean_free_path_along_worst_axis_1e-16_ohm_m2": 13.1, "spin_polarisation_of_current_percent": 46}, "ground_state": {"method": "r²SCAN", "program": "dft", "energy_above_hull_meV_per_atom": 40, "magnetic_order": "ferromagnetic"}, "notes_on_the_results": {"notes": ["The plasma frequency is 3.91 eV in the ab plane and 3.72 along c, with a root mean square of 3.84.", "The resistivity times λ is 11.3 × 10⁻¹⁶ Ω m² in the ab plane and 13.1 along c, with a harmonic mean of 11.9.", "The mean plasma frequency is 3.28 eV for the majority spin and 2.00 eV for the minority spin, which add in squares. In these sums the two spins have 0.21 and 0.73 states per eV and atom, with root-mean-square velocities of 5.04 and 1.66 × 10⁵ m/s. With one relaxation time, the current's spin polarisation is 46%, in favour of the majority spin."]}, "run_times": {"this_property": ["r²SCAN single point with band energies, 18 runs (12 atoms, 700 k-points, spin-polarised): from 16 s (bands at 58 k-points) to 82 s (bands at 320 k-points) on 16 vCPUs, summing to 11 min.", "BoltzTraP2, band interpolation and Boltzmann transport, 5 runs (12 atoms, 20 bands): from 15 s (58 irreducible k-points) to 54 s (2,480 irreducible k-points) on 4 vCPUs (Intel Xeon), summing to 2.0 min.", "Together these used 3.0 vCPU-hours."]}}